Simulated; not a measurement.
{"formula": "Ga2Te5", "space_group": "Cc", "property": "piezoelectric response", "method": {"name": "r²SCAN+rVV10, from the Berry phases and stresses of strained cells, the Born charges and the vibrations at Γ, at 0 K, with the response to a field in r²SCAN", "program": "dft", "known_error": "In our tests of r²SCAN on three crystals like wurtzite, d₃₃ was 2 to 20% from the measured one, and a soft crystal's coefficients, or those whose electrons' and atoms' parts largely cancel, can be much further off."}, "notes": ["The coefficients are the independent ones of one domain, in Voigt's notation, with x along a and y in the plane of a and b. e is for a held strain, and d for a free crystal. Both change sign in the inverted crystal.", "The values leave out spin–orbit coupling.", "The remaining notes are on the crystal's structure and ground state.", "Without spin–orbit coupling, a narrow gap in r²SCAN+rVV10 of a compound of Sb, Te, Hg or Tl can be too wide as well as too narrow."], "caution": "Some of these results are doubtful; see the notes after them.", "structure": {"cell": {"a": 4.163, "b": 16.073, "c": 13.542, "beta": 90.15}, "sites": [["Ga", "4a", 0, 0.0042, 0], ["Ga", "4a", 0.0011, 0.3869, 0.6572], ["Te", "4a", 0.0011, 0.3083, 0.0809], ["Te", "4a", 0.001, 0.2391, 0.731], ["Te", "4a", 0.0014, 0.0139, 0.1981], ["Te", "4a", 0.4987, 0.3558, 0.9294], ["Te", "4a", 0.4996, 0.1031, 0.9584]], "relaxed_in": "r²SCAN+rVV10", "starting_structure": "a calculated one from the Open Quantum Materials Database"}, "values": {"largest_longitudinal_e_C_per_m2": 1.0, "largest_longitudinal_d_pC_per_N": 68.0, "largest_shear_d_pC_per_N": 173, "size_of_hydrostatic_d_pC_per_N": 4.5, "largest_longitudinal_g_mV_m_per_N": 124, "largest_thickness_coupling_k2_percent": 5.3, "largest_shear_thickness_coupling_k2_percent": 21.4, "largest_clamped_film_e31f_C_per_m2": 1.38, "largest_harvesting_figure_GPa": 3.7, "e_C_per_m2": {"e11": 0.06, "e12": -0.01, "e13": -0.03, "e15": -1.22, "e24": -0.07, "e26": 0.0, "e31": -0.03, "e32": -0.02, "e33": -0.14, "e35": 0.0}, "d_pC_per_N": {"d11": 1.2, "d12": -0.1, "d13": -0.3, "d15": -173, "d24": -6.2, "d26": 0.0, "d31": 0.2, "d32": 0.6, "d33": -5.2, "d35": 0.0}, "elastic_constants_GPa": {"C11": 69.1, "C12": 16.1, "C13": 10.1, "C22": 32.4, "C23": 8.5, "C33": 28.3, "C44": 11.3, "C55": 7.1, "C66": 17.9, "C15": 0.1, "C25": 0.1, "C35": 0.2, "C46": 0.0}}, "ground_state": {"method": "r²SCAN+rVV10", "program": "dft", "energy_above_hull_meV_per_atom": 8, "magnetic_order": "none"}, "notes_on_the_results": {"notes": ["The longitudinal e is largest in size along (x, y, z) = (−0.81, 0.00, 0.58), at −1.00 C/m². Of that, −0.11 comes from the electrons with the atoms held, and −0.89 from the atoms' shifts, to which the vibration at 53 cm⁻¹ (99% Te, by kinetic energy) gives −0.99.", "A plate's most nearly longitudinal thickness vibration has a coupling k² of up to 5.3%, with the plate's normal along (x, y, z) = (−0.54, 0.00, 0.84). Along it, the static permittivity with the cell held is 34.7, and the stiffness against stretching is 30 GPa. A shear thickness vibration's k² is up to 21.4%, with the normal along a. Its motion is along (x, y, z) = (0.00, 0.00, 1.00), with an e of 1.22 C/m² in size and a stiffness at zero field of 7.1 GPa. The static permittivity along that normal is 87.5.", "In a film that its substrate holds in the plane, the transverse coefficient e₃₁,f, which is the charge on its faces for a stretch in the plane, is up to 1.38 C/m² in size, with the film's normal along (x, y, z) = (−0.83, 0.00, 0.55). With that normal, e₃₁,f is +1.38 C/m² for a stretch along (x, y, z) = (0.55, 0.00, 0.83), against +0.32 for one across that. Of the +1.38, +0.12 comes from the electrons with the atoms held, and +1.26 from the atoms' shifts, to which the vibration at 53 cm⁻¹ (99% Te, by kinetic energy) gives +1.42. The harvesting figure e₃₁,f²/ε is up to 3.7 GPa, with the normal along (x, y, z) = (−0.61, 0.00, 0.80), where e₃₁,f is 1.18 C/m² in size and the film's relative permittivity is 42.4.", "In size, the largest longitudinal d is 68.0 pC/N, along (x, y, z) = (−0.81, 0.00, 0.58). The largest voltage coefficient g of a plate with electrodes on its faces, which is d over the free crystal's permittivity, both along its normal, is 124 mV m/N, along (x, y, z) = (−0.55, 0.00, 0.84). The largest shear coefficient of any cut is 173 pC/N in size, with the field along a, and the shear in a plane that contains the field. The hydrostatic coefficient, which is the polarisation that an equal pressure on all sides gives, is 4.5 pC/N in size.", "A run warned that its k-mesh is coarse for the Berry phase, since the states at two neighbouring points overlap by only 0.77. So e and the figures that follow from it may be off, by an amount that we haven't tested.", "The lowest vibration at Γ, at 17 cm⁻¹, is too near zero to tell whether the crystal would distort.", "The remaining notes are on the crystal's structure and ground state.", "The crystal's structure is within 0.1 Å of space group Cmc2_1.", "The crystal lies 8 meV per atom above another structure of this formula, one from the Materials Project in space group I4/m."]}, "run_times": {"this_property": ["r²SCAN+rVV10 finite-difference Γ-point phonons with their ground state (14 atoms, 81 k-points): 11 min on 16 vCPUs (Intel Xeon).", "r²SCAN DFPT permittivity and Born charges with their ground state (14 atoms, 81 k-points, 144-point k-mesh for the density and further k-points of its own for the field's response): 4.2 min on 16 vCPUs (AMD EPYC).", "r²SCAN+rVV10 single point with Berry-phase polarisation, 9 runs (14 atoms, 192 k-points): 41 s to 2.0 min each on 16 vCPUs (Intel Xeon), summing to 11 min.", "Together these used 7.0 vCPU-hours."]}}